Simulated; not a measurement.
{"property": "segregation of a dopant, solute or vacancy to a planar fault", "host": "Rh", "host_structure": "fcc", "fault": "intrinsic stacking fault on (1 1 1)", "guest": "Cu on a site of Rh", "series": ["Guests on sites of Rh at the intrinsic stacking fault on (1 1 1) in fcc Rh"], "definition": "A segregation energy is that of the cell with the guest at a site, less that with it at the reference, 12.1 Å from the fault's middle. A negative one means that the fault binds the guest.", "method": "r²SCAN, with plane waves and PAW, in a fixed periodic cell of 132 sites, in which the faults lie 24 Å apart and the guest 9.3 Å from its images. The learned potential PET-MAD, which knows no charge, relaxed 15 starts, with the guest or its neighbours pushed off each site. r²SCAN relaxed every atom, from each ideal site, keeping each start's symmetry. The plane waves faded out smoothly about a cutoff of 450 eV, with Gaussian smearing of 0.2 eV, and energies are taken to zero width. It was relaxed on 4×4×1 k-points, and its energy is on 7×7×2. The DFT code's search for lower electronic states ran on each final structure, on the coarser mesh, and included magnetic ones. PBEsol and RPBE repeated the main sites as single points on r²SCAN's structures, at 360 and 360 eV. The structures were scaled by 0.995 for PBEsol and 1.014 for RPBE, which brings the pure host to that functional's own volume. There is no spin–orbit coupling, and no vibration or temperature. Neighbours are listed out to 3.28 Å, or to 1.22 times the nearest one's distance if that is more.", "known_errors": "No segregation energy has been checked directly. The changes that they imply in an intrinsic fault's energy missed their check against four measured alloys of Cu and Ag, with 5 to 10% of solute: all fell, as measured, but the median error was 75% (8 mJ/m²), and the three of Cu fell too far. Wider or longer cells, or denser k-meshes, moved the energies of ten substitutional solutes in nonmagnetic elemental metals by 0.005 eV (5%) on average, and at most by 0.02. Larger cells weren't tried in compounds. A search with three times the starts and no symmetry changed one of 13 cases drawn at random, none of them an interstitial, by over 0.01 eV. That was Ni in TiN, by 0.06, which can leave its site in several directions. A metal's expansion is an estimate, corrected by the finer mesh's stress and a guessed stiffness, and can differ by 0.05 Å from its relaxed structure's.", "segregation_energy_on_the_site_nearest_the_fault's_middle_eV": {"r2SCAN": -0.141, "PBEsol": -0.136, "RPBE": -0.121}, "agreement": "The methods agree on the sign. They span 0.02, or 15% of their mean size.", "sites": [{"height_ang": -1.11, "segregation_energy_eV": {"r2SCAN": -0.141, "PBEsol": -0.136, "RPBE": -0.121}, "r2SCAN": {"without_the_guest": {"stacking": "hexagonal", "neighbours_ang": "9 Rh at 2.687, 3 Rh at 2.702", "bader_charge_e": -0.01}, "neighbours_ang": "3 Rh at 2.673, 6 Rh at 2.679, 3 Rh at 2.689", "move_off_the_site_ang": 0.0, "bader_charge_e": 0.24, "segregation_on_the_coarser_mesh_eV": -0.189}}, {"height_ang": -3.3, "segregation_energy_eV": {"r2SCAN": -0.044, "PBEsol": -0.031, "RPBE": -0.03}, "r2SCAN": {"without_the_guest": {"stacking": "cubic", "neighbours_ang": "6 Rh at 2.684, 6 Rh at 2.688", "bader_charge_e": 0.01}, "neighbours_ang": "3 Rh at 2.670, 6 Rh at 2.675, 3 Rh at 2.683", "move_off_the_site_ang": 0.02, "bader_charge_e": 0.25, "segregation_on_the_coarser_mesh_eV": -0.081}}, {"height_ang": -5.49, "segregation_energy_eV": {"r2SCAN": 0.017}, "r2SCAN": {"without_the_guest": {"stacking": "cubic", "neighbours_ang": "3 Rh at 2.683, 9 Rh at 2.688", "bader_charge_e": 0.0}, "neighbours_ang": "12 Rh at 2.680", "move_off_the_site_ang": 0.0, "bader_charge_e": 0.24, "segregation_on_the_coarser_mesh_eV": 0.005}}, {"height_ang": -9.88, "segregation_energy_eV": {"r2SCAN": -0.005}, "r2SCAN": {"without_the_guest": {"stacking": "cubic", "neighbours_ang": "12 Rh at 2.688", "bader_charge_e": 0.0}, "neighbours_ang": "12 Rh at 2.680", "move_off_the_site_ang": 0.0, "bader_charge_e": 0.24, "segregation_on_the_coarser_mesh_eV": -0.017}}, {"height_ang": 12.07, "role": "the reference", "stands_at_eV": 0.0, "r2SCAN": {"without_the_guest": {"stacking": "cubic", "neighbours_ang": "12 Rh at 2.688", "bader_charge_e": 0.0}, "neighbours_ang": "12 Rh at 2.680", "move_off_the_site_ang": 0.0, "bader_charge_e": 0.24}}], "change_in_the_fault's_energy_for_each_percent_of_those_sites_mJ_per_m2": {"about": "It's an estimate for dilute guests spread at random, with no segregation. One part sums the energies on the 6 atomic planes of Rh nearest the fault, and is uncertain by about 0.8, from the reference alone. The other is from the fault's own stress, as each per cent changes the lattice by −0.038%, taken as alike along all axes.", "r2SCAN": -8.1, "its_parts": {"from_the_sites": -8.6, "from_the_lattice": 0.6}}, "relaxation_volume_at_the_reference_from_the_cell's_pressure_r2SCAN_ang3": -1.6, "clean_fault_r2SCAN": {"energy_mJ_per_m2": 248, "expansion_along_the_normal_ang": 0.0, "volume_for_each_site_ang3": 13.73}, "perfect_crystal_r2SCAN": {"space_group": "Fm-3m (225)", "unstrained_cell_to_which_the_indices_refer": {"a_ang": 3.801, "b_ang": 3.801, "c_ang": 3.801, "alpha": 90.0, "beta": 90.0, "gamma": 90.0}, "bulk_modulus_at_fixed_shape_and_sites_GPa": 281}, "structures_r2SCAN": {"about": "The atoms are those nearest the guest, in Å from it, with z along the fault's normal.", "cell_ang": [[8.063, -4.655, 0.0], [0.0, 9.311, 0.0], [0.0, 0.0, 24.144]], "at_a_height_of_-1.11_ang": ["Cu 0.000 0.000 0.000", "Rh 1.339 0.773 -2.180", "Rh 0.000 -1.547 -2.180", "Rh -1.339 0.773 -2.180", "Rh 1.336 2.322 0.005", "Rh 2.679 -0.005 0.005", "Rh -1.343 -2.318 0.005", "Rh 1.343 -2.318 0.005", "Rh -2.679 -0.005 0.005", "Rh -1.336 2.322 0.005", "Rh 1.337 0.772 2.202", "Rh 0.000 -1.544 2.202", "Rh -1.337 0.772 2.202", "Rh -2.680 -1.547 -2.179", "Rh 2.680 -1.547 -2.179", "Rh 0.000 3.095 -2.179", "Rh -2.686 -1.551 2.209", "Rh 2.686 -1.551 2.209", "Rh 0.000 3.102 2.209", "Rh 0.000 0.000 4.384", "Rh -1.343 -0.776 -4.374", "Rh 0.000 1.551 -4.374", "Rh 1.343 -0.776 -4.374", "Rh 2.688 3.100 -2.180", "Rh 4.029 0.778 -2.180", "Rh -1.341 -3.878 -2.180", "Rh 1.341 -3.878 -2.180", "Rh -4.029 0.778 -2.180", "Rh -2.688 3.100 -2.180", "Rh -4.032 -2.328 0.007"], "at_the_reference": ["Cu 0.000 0.000 0.000", "Rh 1.339 2.320 0.000", "Rh 2.679 0.000 0.000", "Rh -1.339 -2.320 0.000", "Rh 1.339 -2.320 0.000", "Rh -2.679 0.000 0.000", "Rh -1.339 2.320 0.000", "Rh 1.339 0.773 -2.191", "Rh -1.339 -0.773 2.191", "Rh 1.339 -0.773 2.191", "Rh 0.000 -1.546 -2.191", "Rh 0.000 1.546 2.191", "Rh -1.339 0.773 -2.191", "Rh 2.682 1.549 2.188", "Rh -2.682 -1.549 -2.188", "Rh 0.000 -3.097 2.188", "Rh 2.682 -1.549 -2.188", "Rh -2.682 1.549 2.188", "Rh 0.000 3.097 -2.188", "Rh 1.343 0.775 4.387", "Rh -1.343 -0.775 -4.387", "Rh 0.000 -1.551 4.387", "Rh 1.343 -0.775 -4.387", "Rh -1.343 0.775 4.387", "Rh 0.000 1.551 -4.387", "Rh -4.031 -0.779 2.191", "Rh 2.690 3.101 -2.191", "Rh -2.690 -3.101 2.191", "Rh 4.031 0.779 -2.191", "Rh -1.341 -3.880 -2.191"]}, "run_times": ["r²SCAN relaxation of the perfect crystal, in the DFT code (1 atoms): 13 s on 8 vCPUs (AMD EPYC).", "r²SCAN relaxation of a fault, with single points of it and of the perfect crystal, in the DFT code (11 atoms): 267 s on 16 vCPUs (AMD EPYC).", "a search of a guest's sites and forms on the learned potential PET-MAD (132 atoms): 45 s on 16 vCPUs (Intel Xeon).", "r²SCAN runs of the wide cell without a guest, in the DFT code, 2 runs (132 atoms): 63 to 260 s each on 16 vCPUs (AMD EPYC).", "r²SCAN relaxation and single point of a guest at one site, in the DFT code, 5 runs (132 atoms): 800 to 1,580 s each on 16 vCPUs (AMD EPYC).", "PBEsol search for the perfect crystal's volume, in the DFT code (1 atoms): 7 s on 8 vCPUs (AMD EPYC).", "PBEsol single points on r²SCAN's structures, in the DFT code, 3 runs (132 atoms): 256 to 520 s each on 16 vCPUs (AMD EPYC).", "RPBE search for the perfect crystal's volume, in the DFT code (1 atoms): 8 s on 8 vCPUs (AMD EPYC).", "RPBE single points on r²SCAN's structures, in the DFT code, 3 runs (132 atoms): 268 to 583 s each on 16 vCPUs (AMD EPYC)."]}